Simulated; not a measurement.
{"formula": "NbNiS2", "space_group": "P2_1/c", "property": "Bader charges", "method": {"name": "r²SCAN+rVV10, with Bader's analysis of the density", "program": "our DFT code", "known_error": "In our tests on over 100 crystals, our DFT code's and VASP's mean charges of an element differed by 0.01 e in the median, and by about 0.3 e at most, in perchlorates, where our DFT code's match a calculation with all the electrons."}, "notes": ["A Bader charge is not an oxidation state: in a salt it's usually smaller, and in an alloy it also counts how the atoms share the space.", "Our own script averages the atoms' charges, and gives any maximum of the density on a bond between two like atoms of a non-metal or metalloid to those atoms.", "Electrons between the atoms, as in an electride, count as an atom's unless the density has a maximum there."], "caution": "The crystal's structure or ground state is in some doubt; see the notes after the results.", "structure": {"cell": {"a": 7.308, "b": 5.907, "c": 7.641, "beta": 122.61}, "sites": [["Ni", "4e", 0.1499, 0.1372, 0.0787], ["Nb", "4e", 0.0341, 0.5241, 0.2084], ["S", "4e", 0.2007, 0.7464, 0.5687], ["S", "4e", 0.3156, 0.2365, 0.416]], "relaxed_in": "r²SCAN+rVV10", "starting_structure": "a calculated one from the Alexandria database"}, "values": {"mean_charges_e": {"Ni": 0.21, "Nb": 1.52, "S": -0.86}, "mean_basin_volumes_Å3": {"Ni": 11.2, "Nb": 12.8, "S": 22.7}}, "ground_state": {"method": "r²SCAN+rVV10", "program": "our DFT code", "energy_above_hull_meV_per_atom": 167, "magnetic_order": "none"}, "notes_on_the_results": {"notes": ["The remaining notes are on the crystal's structure and ground state.", "The ground state's bands, in r²SCAN+rVV10, touch or overlap only slightly, and that functional can close a real gap."]}, "run_times": {"this_property": ["Our DFT code, r²SCAN+rVV10 single point with Bader charges (16 atoms, 320 k-points): 46 s on 16 vCPUs (Intel Xeon)."]}}